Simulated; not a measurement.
{"formula": "AuSbAs2", "space_group": "C2/m", "property": "Mössbauer parameters", "of": {"nucleus": "197Au"}, "method": {"name": "r²SCAN", "program": "dft", "known_error": "Those of linear gold(I) were 11 to 38% too small, and those of square-planar gold(III) up to 1.9 mm/s off, most of all where the measured one is near zero."}, "notes": ["Spin–orbit coupling is left out, which can move the gradients at and beside Au and Sb. In our tests it moved some heavy elements' by next to nothing, and Bi's in Bi₂Se₃ by over half.", "The line was fitted to shifts from −1.47 to +2.45 mm/s, so one outside that range may be further off."], "values": {"sites": {"Au": {"isomer_shift_mm_per_s": null, "quadrupole_splitting_mm_per_s": 1.58, "Vzz_1e21_V_per_m2": 13.9, "asymmetry": 0.68, "Vzz_axis": "along b"}}}, "structure": {"cell": {"a": 11.829, "b": 3.642, "c": 4.488, "beta": 111.18}, "sites": [["Au", "2a", 0, 0, 0], ["Sb", "2d", 0, 0.5, 0.5], ["As", "4i", 0.2382, 0, 0.1718]], "relaxed_in": "r²SCAN", "starting_structure": "a calculated one from the Alexandria database"}, "ground_state": {"method": "r²SCAN", "program": "dft", "energy_above_hull_meV_per_atom": 34, "magnetic_order": "none"}, "notes_on_the_results": {"notes": ["The parameters are for atoms at rest. Velocities are for the γ ray of 77.3 keV. The splitting has the sign of eQVzz, for the ground level's tabulated quadrupole moment Q of +547 mb (Stone, IAEA, INDC(NDS)-0833, 2021).", "At Au the isomer shift comes out as +2.46 mm/s.", "By Löwdin's projections in the DFT code, Au's d orbitals hold 9.60 electrons, and dxy + dx²−y² − (dxz + dyz)/2 − dz² is −0.06, with z along the axis of Vzz. These counts move charge from anions to cations, so they compare only between sites with like neighbours, and to about 0.03 electron. A positive imbalance makes Vzz more positive, but uneven p orbitals, which aren't counted, often outweigh it.", "The isomer shift is against a source in Pt, from the density at the nucleus by a straight line that is fitted to the measured shifts of 12 sites. It misses those by nearly a fifth of their range, so the shift isn't given as a value."]}, "run_times": {"this_property": ["r²SCAN single point with electric field gradients (4 atoms, 11,979 k-points): 75 s on 16 vCPUs (Intel Xeon).", "r²SCAN single point with electric field gradients on a coarser k-mesh as a check (4 atoms, 4,608 k-points): 62 s on 4 vCPUs (Intel Xeon).", "r²SCAN single point (4 atoms, 2,700 k-points): 18 s on 16 vCPUs (AMD EPYC).", "Together these used 29 vCPU-minutes."]}}